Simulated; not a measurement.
{"formula": "RbInAs", "space_group": "C2/m", "property": "relaxed structure and formation energy", "method": {"name": "r²SCAN+rVV10", "program": "dft"}, "notes": ["A learned potential took the relaxation's first steps, and DFT finished it. No distortion of lower symmetry was looked for, except any that an order of spins or orbitals brings, so the crystal may be unstable against one.", "The hull is built from a list of measured and predicted phases of these elements, in the same method. Most of those were relaxed by a learned potential and then loosely by DFT, which in a few left the potential's cell as it was.", "The formation energy is relative to bcc Rb, fcc In and grey As."], "caution": "Some of these results are doubtful; see the notes after them.", "values": {"formation_energy_eV_per_atom": -0.563, "energy_above_hull_meV_per_atom": 0, "cohesive_energy_eV_per_atom": 2.74, "band_gap_eV": 0.67, "gap_is_direct": false, "least_direct_gap_eV": 0.94, "density_g_per_cm3": 4.68, "volume_Å3_per_atom": 32.57, "magnetic_order": "none", "dimensions_of_bonding": 3, "is_polar": false, "nearest_neighbours_Å": {"In–As": 2.73, "Rb–As": 3.38}, "neighbours": {"Rb": "4 As (1 at 3.38, 2 at 3.40 and 1 at 3.57 Å) [RbAs₄, with angles of 80, 105, 107 and 128°]", "In": "3 As (2 at 2.73 and 1 at 2.77 Å) and 1 In at 2.96 Å [InAs₃, with angles of 97 and 106°]", "As": "3 In (2 at 2.73 and 1 at 2.77 Å) and 4 Rb (1 at 3.38, 2 at 3.40 and 1 at 3.57 Å)"}, "shortest_distances_of_other_pairs_Å": {"Rb–In": 3.74}, "lowest_mixture_of_other_formulas": [{"formula": "Rb3In2As3", "space_group": "Cmce", "share_of_atoms": 0.821, "formation_energy_eV_per_atom": -0.592, "structure_is_by_analogy": true}, {"formula": "RbIn4", "space_group": "I4/mmm", "share_of_atoms": 0.128, "formation_energy_eV_per_atom": -0.235, "structure_is_from": "the Materials Project"}, {"formula": "InAs", "space_group": "F-43m", "share_of_atoms": 0.051, "formation_energy_eV_per_atom": -0.36, "structure_is_from": "the Materials Project"}], "energy_above_that_mixture_meV_per_atom": -28}, "structure": {"cell": {"a": 11.348, "b": 4.367, "c": 8.016, "beta": 100.26}, "sites": [["Rb", "4i", 0.1182, 0, 0.3326], ["In", "4i", 0.3791, 0, 0.0455], ["As", "4i", 0.1826, 0, 0.7855]], "relaxed_in": "r²SCAN+rVV10", "before_relaxation": {"source": "a guess, made by putting other elements into another crystal's structure, and relaxing or resizing it with learned potentials", "space_group": "C2/m", "cell": {"a": 11.269, "b": 4.438, "c": 8.126, "beta": 99.54}, "sites": [["Rb", "4i", 0.119, 0, 0.3343], ["In", "4i", 0.3785, 0, 0.0448], ["As", "4i", 0.1833, 0, 0.7903]]}}, "notes_on_the_results": {"notes": ["With a gap as narrow as this crystal's, r²SCAN+rVV10 can put the wrong valley lowest, as it does in Ge.", "Through its 3 As, In shares edges with 2 In, and corners with 2 In (In–As–In 106°). That count leaves out Rb.", "Learned potentials relaxed some other structures of this formula and put them higher, and DFT didn't calculate them. The nearest is in space group P2_1/c, and is estimated to lie about 80 meV per atom higher.", "The relaxed crystal is itself among the listed phases, one built by analogy with a form of KInAs.", "No moments survive from a start with parallel spins.", "The band gap is indirect, from a point near k = (1, 0.04, 0) to a point near k = (0.58, 0, −0.17). At their nearest, the two edges' k-points lie 0.30 Å⁻¹ apart. The least direct gap lies at a point near k = (0.73, 0, −0.15). Here k is in the reciprocal axes of the conventional cell.", "At its size, the gap in r²SCAN+rVV10 is typically 20 to 40% too narrow, by our tests, and can be under half the real one."], "on_the_method": {"known_error": "On compounds with a large volume per atom in our tests, it missed measured formation enthalpies by 0.06 eV per atom and volumes by 1.7% on average. Its competing phases and elements may have used any of our builds. Put on one zero, their energies agreed within 0.13 meV per atom in nine of ten, but about one magnetic run in fifty ended in another state."}}, "run_times": {"relaxation_and_ground_state": ["The learned potential PET-MAD, first guess at the structure, which DFT may not use (6 atoms): 11 s on 4 vCPUs (AMD EPYC).", "r²SCAN+rVV10 single point, 2 runs (6 atoms): 12 s (50 k-points, spin-polarised) and 13 s (200 k-points) on 4 vCPUs (Intel Xeon).", "r²SCAN+rVV10 relaxation (6 atoms, 108 k-points, 6 steps): 8 s on 16 vCPUs (AMD EPYC).", "r²SCAN+rVV10 single point with band energies (6 atoms, 120 k-points, bands at 165 k-points): 5 s on 16 vCPUs (AMD EPYC).", "r²SCAN+rVV10 single point with band energies, 2 runs (6 atoms, 120 k-points): 7 s (bands at 34 k-points) and 7 s (bands at 26 k-points) on 4 vCPUs (AMD EPYC).", "Together these used 6.8 vCPU-minutes."]}}